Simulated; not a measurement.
{"formula": "K4HfTe4", "space_group": "P4_2/nmc", "property": "relaxed structure and formation energy", "method": {"name": "r²SCAN+rVV10", "program": "dft", "known_error": "On compounds with a large volume per atom in our tests, it missed measured formation enthalpies by 0.06 eV per atom and volumes by 1.7% on average. Its competing phases and elements may have used any of our builds. Put on one zero, their energies agreed within 0.13 meV per atom in nine of ten, but about one magnetic run in fifty ended in another state."}, "notes": ["A learned potential took the relaxation's first steps, and DFT finished it. No distortion of lower symmetry was looked for, except any that an order of spins or orbitals brings, so the crystal may be unstable against one.", "The values with spin–orbit coupling rest on a further run, with no atom moved. All the others leave it out.", "The hull is built from a list of measured and predicted phases of these elements, in the same method. Most of those were relaxed by a learned potential and then loosely by DFT, which in a few left the potential's cell as it was.", "In our tests the cohesive energies of 22 transition metals missed by 0.4 eV per atom on average, and a compound carries its elements' errors in proportion.", "The formation energy is relative to bcc K, hcp Hf and trigonal Te.", "Our list of phases has no other structure of this formula, so none was compared.", "The gap in r²SCAN+rVV10 is typically 20 to 30% too narrow, by our tests."], "values": {"formation_energy_eV_per_atom": -1.2, "energy_above_hull_meV_per_atom": 0, "cohesive_energy_eV_per_atom": 3.47, "band_gap_eV": 2.72, "gap_is_direct": true, "least_direct_gap_eV": 2.72, "density_g_per_cm3": 3.8, "volume_Å3_per_atom": 41.07, "magnetic_order": "none", "formation_energy_with_spin_orbit_eV_per_atom": -1.196, "band_gap_with_spin_orbit_eV": 2.64, "least_direct_gap_with_spin_orbit_eV": 2.64, "dimensions_of_bonding": 3, "is_polar": false, "nearest_neighbours_Å": {"Hf–Te": 2.71, "K–Te": 3.52}, "neighbours": {"K": "6 Te at 3.52 to 4.07 Å and 1 Hf at 3.71 Å [KTe₆ octahedron, uneven bonds, angles 69 to 101°]", "Hf": "4 Te at 2.71 Å [HfTe₄ tetrahedron]", "Te": "1 Hf at 2.71 Å and 6 K at 3.52 to 4.07 Å"}, "lowest_mixture_of_other_formulas": [{"formula": "K2HfTe3", "space_group": "C2/m", "share_of_atoms": 0.667, "formation_energy_eV_per_atom": -1.176, "structure_is_from": "OQMD"}, {"formula": "K2Te", "space_group": "Fm-3m", "share_of_atoms": 0.333, "formation_energy_eV_per_atom": -1.205, "structure_is_from": "the Materials Project"}], "energy_above_that_mixture_meV_per_atom": -14}, "structure": {"origin_choice": 2, "cell": {"a": 9.914, "c": 7.523}, "sites": [["K", "8g", 0.25, 0.0252, 0.5834], ["Hf", "2a", 0.75, 0.25, 0.75], ["Te", "8g", 0.25, 0.5244, 0.0464]], "relaxed_in": "r²SCAN+rVV10", "before_relaxation": {"source": "a calculated one from the Alexandria database", "space_group": "P4_2/nmc", "origin_choice": 2, "cell": {"a": 10.016, "c": 7.754}, "sites": [["K", "8g", 0.25, 0.0235, 0.5905], ["Hf", "2a", 0.75, 0.25, 0.75], ["Te", "8g", 0.25, 0.5263, 0.049]]}}, "notes_on_the_results": {"notes": ["The relaxed crystal is itself among the listed phases, one from Alexandria.", "No moments survive from a start with parallel spins.", "The band gap is direct, at Γ."]}, "run_times": {"relaxation_and_ground_state": ["The learned potential PET-MAD, first guess at the structure, which DFT may not use (18 atoms): 23 s on 4 vCPUs (AMD EPYC).", "r²SCAN+rVV10 single point, 2 runs (18 atoms): 11 s (8 k-points) and 34 s (3×3×3 k-mesh, spin-polarised) on 4 vCPUs.", "r²SCAN+rVV10 relaxation (18 atoms, 3×3×3 k-mesh, 6 steps): 44 s on 4 vCPUs (Intel Xeon 6975P-C).", "r²SCAN+rVV10 relaxation (18 atoms, 54 k-points, 2 steps): 12 s on 16 vCPUs (AMD EPYC).", "r²SCAN+rVV10 single point with band energies, 2 runs (18 atoms, 3×3×3 k-mesh): 13 s (bands at 3 k-points) and 66 s (bands at 31 k-points) on 4 vCPUs (Intel Xeon).", "r²SCAN+rVV10+SOC single point with band energies (18 atoms, 8 k-points, bands at 9 k-points): 97 s on 4 vCPUs (Intel Xeon Platinum 8259CL).", "Together these used 22 vCPU-minutes."]}}